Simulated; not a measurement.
{"formula": "AgGaTeS", "space_group": "Cc", "property": "large polarons", "method": {"name": "r²SCAN+rVV10, by Fröhlich's model and Feynman's solution of it, from the band masses, the Born charges and the vibrations at Γ, with the response to a field in r²SCAN", "program": "dft", "known_error": "In our tests on six simple semiconductors and halides, the electrons' coupling lay within 20% of the value that follows from measurements in five (listed by Devreese, arXiv:cond-mat/0004497) and was half of it in CuCl (whose measured phonon we took from memory), and holes, edges of d or f bands and compounds of Pb, Bi or Po weren't tested."}, "notes": ["Spin–orbit coupling is left out. Where an edge is made of the levels of Te, other than s levels, it can change that carrier's mass severalfold, and the other values change with the mass.", "Masses are in electron masses, at the polar phonons' energy from each band edge, and α is the Fröhlich coupling. The model leaves out short-range forces, which can trap a carrier whatever its α.", "The remaining notes are on the crystal's structure and ground state.", "r²SCAN+rVV10 puts Cu's and Ag's filled d levels too high, so such a compound's gap is typically 0.6 to 1.1 eV too narrow, and can close."], "caution": "Some of these results are doubtful; see the notes after them.", "structure": {"cell": {"a": 8.519, "b": 8.545, "c": 6.87, "beta": 125.84}, "sites": [["Ag", "4a", 0, 0.152, 0], ["Ga", "4a", 0.0377, 0.3894, 0.5004], ["Te", "4a", 0.1611, 0.1314, 0.7473], ["S", "4a", 0.1377, 0.3969, 0.253]], "relaxed_in": "r²SCAN+rVV10", "starting_structure": "a calculated one, made by putting other elements into a structure from the Materials Project or the Crystallography Open Database and relaxing it with the learned potential PET-OMat"}, "values": {"electron_frohlich_coupling": 0.252, "electron_polaron_binding_meV": 7.4, "electron_polaron_mass_m_e": 0.14, "hole_frohlich_coupling": 0.427, "hole_polaron_binding_meV": 13, "hole_polaron_mass_m_e": 0.36, "mean_longitudinal_polar_phonon_meV": 29}, "ground_state": {"method": "r²SCAN+rVV10", "program": "dft", "energy_above_hull_meV_per_atom": 27, "magnetic_order": "none"}, "notes_on_the_results": {"notes": ["ε∞ is 8.08 and ε₀ is 10.8, and 1/ε∞ − 1/ε₀, as a mean over directions, is 0.0315. The longitudinal polar modes that screen most lie between 16 and 44 meV.", "Electrons, at Γ: the conductivity mass is 0.13, and α uses ⟨√m⟩² = 0.13. Summed over the polar modes, α is 0.25, and with a mean phonon of 29 meV the length √(ħ/2mω) is 32.0 Å. The polaron is bound by 7.4 meV, and its mass is 0.14.", "Holes, at Γ: the conductivity mass is 0.33, and α uses ⟨√m⟩² = 0.37. Summed over the polar modes, α is 0.43, and with a mean phonon of 29 meV the length √(ħ/2mω) is 18.7 Å. The polaron is bound by 12.6 meV, and its mass is 0.36. With the band's anisotropy, the coupling adds to the polaron's mass, to first order, as α = 0.56 would in a round band. By direction and band, the masses run from about 0.12 to 0.79 or more, so one mass stands for them only roughly.", "Each band within 0.12 eV of an edge is calculated out to 0.4 Å⁻¹ from it, and interpolated smoothly between the calculated directions. The conductivity mass is from the carriers' mean squared speed in those bands, by Boltzmann's weights. Their kT is set to two fifths of the phonons' energy, so that a parabolic band's current would be carried at that energy.", "For the coupling and the range of masses, a band is taken as a parabola in each direction, which understates α and the polaron's mass where it flattens further out. Where it doesn't reach the phonons' energy, the parabola is fitted where it comes nearest to that, and is rough. In the coupling, a split-off band counts by its Boltzmann factor at 300 K, or is left out if it's over 0.04 eV away and flat in some direction. A polaron's mass is the conductivity mass times the factor that Feynman's whole solution gives for the ellipsoid that best fits its band.", "With so narrow a calculated gap, ε∞ and a light band's mass can be far off, and the polarons' values with them."]}, "run_times": {"this_property": ["r²SCAN+rVV10 finite-difference Γ-point phonons with their ground state (8 atoms, 5×5×5 k-mesh): 1.8 min on 16 vCPUs (AMD EPYC).", "r²SCAN DFPT permittivity and Born charges with their ground state (8 atoms, 5×5×5 k-mesh, 648-point k-mesh for the density and further k-points of its own for the field's response): 2.4 min on 16 vCPUs (AMD EPYC).", "r²SCAN+rVV10 single point with band energies (8 atoms, 48 k-points, bands at 105 k-points): 11 s on 16 vCPUs (AMD EPYC).", "Together these used 71 vCPU-minutes."]}}